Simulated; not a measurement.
{"material": "amorphous SiO₂/largely crystalline HfO₂ with an oxide layer of 50% Dy and 50% Pr", "family": "dipole layers between amorphous silica and largely crystalline hafnia", "design": {"dopant": "Pr", "codopant": "Dy", "share": 50}, "added_cations_1e14_per_cm2": {"Dy": 3.63, "Pr": 3.63}, "method": "Learned potentials made this structure. NEP89 quenched the two films, and PET-MAD relaxed them, and then, with every mass set to 25 u, melted the middle of the stack at 5000 K, held it at 3200 K for 4.5 ps, cooled it to 1400 K in 9 ps and then to 100 K, and relaxed it. r²SCAN in our DFT code at 500 eV (PAW, Γ point, dipole correction) then relaxed it for up to 12 steps, towards 0.12 eV/Å. Atoms tagged 0 stayed where the potentials put them, and those tagged 2 moved as one body. The undoped stacks' and crystalline oxides' values were calculated beforehand in our DFT code, with the same PAW files. A threshold shift is the vacuum step of a blank, which is the same stack with a layer of HfO₂, less this stack's. The learned potential is poor for open 4f shells, so it melted Y in place of Dy, and only the DFT relaxation tells the two apart. There Dy is trivalent, with its 4f electrons held in the core, so their levels are left out of the gap. The learned potential is poor for open 4f shells, so it melted La in place of Pr, and only the DFT relaxation tells the two apart. There Pr is trivalent, with its 4f electrons held in the core, so their levels are left out of the gap.", "check_against_measurements": "This method missed its check: for six elements, differences between mean shifts were 0.32 V off, where 0.25 was allowed and predicting no change gives 0.44. That supports a large change's direction, and not its size. The other quantities are unchecked. Measured with Dy alone, in other stacks: about −0.25 V from a 1 nm cap, of which an unknown share reached the interface (Van Elshocht et al., Journal of Vacuum Science and Technology B 27, 209, 2009). No measured shift was compared for Pr.", "limits": "There is no silicon channel, gate metal or fixed charge, and the layer was put at the interface by hand. The potentials have no explicit long-range electrostatics. PET-MAD's energies favour large dipoles more than r²SCAN's do, so it probably exaggerates differences between layers. The slab's free faces can set its gap. The melt's height is fixed by an assumed volume for each oxide, which the added thickness mostly repeats.", "note": "This is one small glass. Its step scatters from glass to glass by 0.6 to 1.2 V, depending on the layer, so only the mean of many is a prediction. A state's shares are as our DFT code divides it among the atoms, and another division would give other shares.", "caution": "Some of these results are doubtful; see the notes after them.", "zero_of_the_shifts": "The blank only adds HfO₂ to HfO₂, which should shift nothing, yet its vacuum step lies 0.26 ± 0.05 V from that of the stack with no layer, for an unknown cause. So the zero of these shifts is unsure by about that much, and those from the blank were mostly more negative than the measured ones.", "threshold_shift_of_all_cells_V": {"mean": -0.549, "standard_error": 0.068, "cells": 128, "mean_from_the_stack_with_no_layer": -0.284}, "r2SCAN": {"vacuum_step_hafnia_less_silica_eV": -1.231, "slab_gap_eV": 3.946, "highest_filled_state_shares": {"O": 0.94, "Si": 0.0, "Hf": 0.01, "Pr": 0.01, "Dy": 0.03}, "lowest_empty_state_shares": {"O": 0.39, "Si": 0.0, "Hf": 0.6, "Pr": 0.0, "Dy": 0.0}, "threshold_shift_V": 0.177, "largest_force_left_eV_per_angstrom": 0.105, "dopants": {"Dy": {"effective_coordination_number": 5.37, "oxygen_bond_angstrom": 2.285, "share_of_its_oxygens_on_Si": 0.37, "share_of_its_oxygens_on_Hf": 0.53}, "Pr": {"effective_coordination_number": 4.69, "oxygen_bond_angstrom": 2.38, "share_of_its_oxygens_on_Si": 0.53, "share_of_its_oxygens_on_Hf": 0.47}}, "Si_O_Si_bridges": 43, "oxygens_on_one_Si": 10, "O_O_bonds": 0}, "structure_from_the_learned_potentials": {"cell_angstrom": [10.5, 10.5, 29.0], "elements": "O Si O O O Si Si Si Si O O Si O O Si O O Si O O O Si O O O O O Si Si Si O O O O O Si O Si O Si O O O Si Si O O O Si Si O O Si O Si O O O O O O Si O O Si O O O O O O Si Hf O O Hf O Hf O Hf O O Hf O Hf O O O O O Hf Hf Hf O O Hf O O O Hf O Hf O Hf O O O O Hf Hf Hf Hf O Hf O O O Hf O O O O O Hf O Hf O O O O Hf O O O O Hf O O O O O Hf O O O Pr O O O O Dy O O O Dy O Dy Pr Pr O Pr O O Dy", "tags": "00010110100001111010110111100011010001011100000110011110100001100101011122221121112222111111222122112222111122111222211221212211111221112122221111111111111111111111", "positions_angstrom": [[9.705, 2.914, 5.123], [5.353, 4.503, 6.534], [2.316, 9.972, 5.648], [7.876, 4.045, 11.112], [0.91, 6.389, 7.464], [1.913, 5.179, 13.54], [5.165, 9.92, 11.578], [0.956, 6.766, 5.864], [1.115, 7.301, 11.505], [6.154, 0.969, 7.729], [7.594, 1.298, 5.561], [10.492, 2.656, 8.273], [0.578, 3.699, 7.178], [8.268, 8.648, 10.01], [4.06, 3.78, 9.185], [1.457, 6.97, 9.97], [2.152, 10.149, 10.116], [9.18, 1.547, 5.9], [5.43, 10.468, 10.073], [6.654, 5.392, 6.154], [2.597, 0.577, 16.841], [2.26, 9.938, 11.731], [1.204, 1.643, 8.651], [2.247, 8.321, 12.022], [0.965, 4.086, 14.312], [6.236, 0.001, 12.598], [9.938, 2.112, 13.023], [7.882, 5.614, 7.16], [3.874, 9.891, 6.184], [2.011, 6.292, 8.649], [0.957, 5.955, 12.416], [6.553, 6.7, 10.176], [5.508, 2.968, 6.017], [5.047, 5.931, 12.38], [10.183, 0.298, 5.55], [0.75, 9.684, 6.113], [4.953, 0.424, 5.482], [7.949, 7.167, 9.463], [9.308, 1.839, 7.498], [4.673, 4.315, 12.293], [10.14, 10.381, 10.006], [4.58, 3.936, 10.726], [0.666, 5.363, 5.041], [6.073, 1.426, 6.164], [3.725, 6.947, 6.347], [9.153, 5.271, 6.315], [5.13, 4.514, 8.155], [2.632, 4.707, 9.051], [10.154, 3.024, 14.331], [10.303, 4.247, 5.856], [4.221, 5.457, 5.889], [9.86, 3.463, 9.517], [0.962, 0.084, 9.093], [7.073, 7.444, 12.746], [8.591, 4.48, 9.77], [3.804, 10.355, 7.748], [0.226, 1.938, 15.429], [2.442, 7.147, 5.411], [4.506, 8.368, 6.109], [0.769, 9.697, 7.746], [0.193, 8.203, 5.647], [5.97, 7.072, 11.653], [4.999, 8.341, 11.432], [7.91, 7.113, 7.81], [4.909, 0.551, 8.698], [10.208, 8.1, 11.632], [7.689, 4.542, 8.381], [4.17, 2.121, 8.965], [3.37, 6.848, 7.943], [1.381, 0.213, 12.788], [9.077, 6.062, 9.93], [9.34, 9.37, 11.006], [0.906, 6.55, 23.52], [0.897, 2.548, 21.952], [0.906, 5.073, 22.136], [4.404, 1.296, 23.533], [5.973, 6.434, 19.705], [2.935, 10.42, 18.64], [2.655, 5.399, 23.952], [0.838, 2.768, 19.721], [9.836, 8.962, 16.934], [3.328, 6.468, 17.032], [6.153, 3.959, 22.426], [6.156, 0.147, 23.959], [0.902, 1.292, 23.532], [7.902, 10.326, 22.138], [7.644, 8.72, 18.194], [4.833, 1.043, 18.895], [0.927, 6.594, 18.314], [6.29, 0.097, 16.409], [6.8, 9.83, 14.514], [4.281, 2.795, 19.7], [7.904, 6.548, 23.523], [4.4, 7.796, 21.945], [0.904, 10.328, 22.131], [8.494, 7.375, 16.701], [2.652, 2.589, 23.907], [7.899, 2.549, 21.947], [9.649, 8.717, 20.174], [9.566, 10.01, 18.572], [6.156, 7.839, 23.9], [7.903, 1.297, 23.531], [4.405, 10.324, 22.144], [2.654, 3.957, 22.431], [9.57, 3.665, 20.258], [8.379, 8.771, 14.832], [4.88, 8.976, 14.7], [2.631, 3.967, 20.283], [6.153, 9.211, 22.428], [9.653, 9.213, 22.417], [6.193, 10.176, 18.341], [2.56, 5.274, 18.437], [2.499, 1.512, 19.731], [4.404, 6.544, 23.528], [2.647, 7.842, 23.898], [9.646, 2.593, 23.909], [7.899, 7.799, 21.938], [1.148, 7.838, 19.825], [8.577, 6.384, 18.449], [9.655, 5.404, 23.95], [4.403, 5.072, 22.137], [8.771, 3.876, 14.466], [9.654, 7.844, 23.888], [4.509, 7.718, 19.875], [4.4, 2.545, 21.947], [2.652, 9.21, 22.423], [1.437, 9.318, 15.015], [1.225, 3.772, 18.008], [7.026, 6.466, 15.624], [6.153, 9.014, 20.297], [7.67, 7.418, 19.814], [9.655, 0.149, 23.948], [6.154, 5.397, 23.951], [1.142, 9.402, 18.57], [7.8, 0.65, 19.193], [7.897, 2.674, 19.516], [2.649, 0.147, 23.951], [2.845, 6.571, 19.97], [7.903, 5.076, 22.135], [0.906, 7.798, 21.934], [6.151, 2.59, 23.902], [9.652, 3.961, 22.432], [6.148, 3.436, 20.247], [7.362, 2.986, 17.702], [4.449, 8.976, 18.245], [4.754, 6.766, 15.171], [7.675, 1.14, 14.493], [2.794, 9.068, 20.35], [8.853, 10.21, 12.258], [3.986, 2.033, 15.147], [10.16, 10.495, 14.188], [3.142, 4.339, 12.907], [2.426, 6.295, 14.563], [9.94, 6.558, 15.577], [1.24, 7.582, 16.229], [3.903, 3.705, 17.933], [3.227, 10.488, 14.648], [6.29, 2.583, 15.751], [8.671, 6.129, 13.705], [10.274, 1.35, 18.873], [7.739, 2.08, 12.31], [3.749, 10.464, 12.172], [5.734, 3.49, 13.173], [2.249, 2.636, 16.314]]}, "structure_after_r2SCAN": {"cell_angstrom": [10.5, 10.5, 29.0], "elements": "O Si O O O Si Si Si Si O O Si O O Si O O Si O O O Si O O O O O Si Si Si O O O O O Si O Si O Si O O O Si Si O O O Si Si O O Si O Si O O O O O O Si O O Si O O O O O O Si Hf O O Hf O Hf O Hf O O Hf O Hf O O O O O Hf Hf Hf O O Hf O O O Hf O Hf O Hf O O O O Hf Hf Hf Hf O Hf O O O Hf O O O O O Hf O Hf O O O O Hf O O O O Hf O O O O O Hf O O O Pr O O O O Dy O O O Dy O Dy Pr Pr O Pr O O Dy", "tags": "00010110100001111010110111100011010001011100000110011110100001100101011122221121112222111111222122112222111122111222211221212211111221112122221111111111111111111111", "positions_angstrom": [[9.705, 2.914, 5.123], [5.353, 4.503, 6.534], [2.316, 9.972, 5.648], [7.963, 4.166, 11.174], [0.91, 6.389, 7.464], [1.947, 5.143, 13.425], [5.161, 9.936, 11.534], [0.956, 6.766, 5.864], [1.101, 7.314, 11.478], [6.154, 0.969, 7.729], [7.594, 1.298, 5.561], [10.492, 2.656, 8.273], [0.578, 3.699, 7.178], [8.239, 8.677, 9.988], [4.067, 3.776, 9.177], [1.436, 6.978, 9.948], [2.157, 10.107, 10.064], [9.18, 1.547, 5.9], [5.458, 10.41, 10.021], [6.654, 5.392, 6.154], [2.609, 0.722, 16.611], [2.252, 9.931, 11.679], [1.204, 1.643, 8.651], [2.249, 8.314, 11.992], [1.008, 4.043, 14.195], [6.224, 0.117, 12.492], [10.005, 2.104, 12.86], [7.882, 5.614, 7.16], [3.874, 9.891, 6.184], [2.011, 6.292, 8.649], [0.944, 5.942, 12.357], [6.494, 6.718, 10.067], [5.508, 2.968, 6.017], [5.072, 5.952, 12.343], [10.183, 0.298, 5.55], [0.75, 9.684, 6.113], [4.953, 0.424, 5.482], [7.928, 7.197, 9.442], [9.308, 1.839, 7.498], [4.724, 4.33, 12.236], [10.134, 10.381, 9.991], [4.679, 3.94, 10.678], [0.666, 5.363, 5.041], [6.073, 1.426, 6.164], [3.725, 6.947, 6.347], [9.153, 5.271, 6.315], [5.13, 4.514, 8.155], [2.64, 4.709, 9.067], [10.185, 2.98, 14.187], [10.303, 4.247, 5.856], [4.221, 5.457, 5.889], [9.85, 3.474, 9.511], [0.957, 0.084, 9.084], [7.195, 7.415, 12.555], [8.608, 4.525, 9.768], [3.804, 10.355, 7.748], [0.239, 1.907, 15.294], [2.442, 7.147, 5.411], [4.506, 8.368, 6.109], [0.769, 9.697, 7.746], [0.193, 8.203, 5.647], [5.996, 7.078, 11.579], [5.014, 8.352, 11.469], [7.91, 7.113, 7.81], [4.909, 0.551, 8.698], [10.194, 8.108, 11.612], [7.689, 4.542, 8.381], [4.175, 2.11, 8.981], [3.37, 6.848, 7.943], [1.362, 0.217, 12.706], [9.074, 6.11, 9.911], [9.32, 9.377, 10.987], [0.925, 6.684, 23.217], [0.917, 2.682, 21.649], [0.925, 5.207, 21.834], [4.423, 1.43, 23.23], [6.008, 6.593, 19.356], [2.951, 10.558, 18.394], [2.675, 5.534, 23.65], [0.849, 2.904, 19.426], [9.896, 9.104, 16.601], [3.457, 6.628, 16.877], [6.173, 4.093, 22.123], [6.175, 0.282, 23.656], [0.922, 1.427, 23.229], [7.921, 10.461, 21.835], [7.644, 8.848, 17.836], [4.854, 1.164, 18.698], [0.972, 6.71, 18.038], [6.192, 0.355, 16.209], [6.76, 10.006, 14.412], [4.312, 2.924, 19.426], [7.924, 6.683, 23.22], [4.42, 7.931, 21.642], [0.923, 10.462, 21.828], [8.528, 7.469, 16.37], [2.672, 2.724, 23.604], [7.918, 2.684, 21.644], [9.655, 8.871, 19.863], [9.597, 10.15, 18.239], [6.176, 7.973, 23.597], [7.922, 1.432, 23.228], [4.424, 10.458, 21.841], [2.673, 4.092, 22.128], [9.599, 3.818, 19.972], [8.276, 8.911, 14.737], [4.892, 9.072, 14.563], [2.656, 4.112, 19.992], [6.173, 9.345, 22.125], [9.672, 9.348, 22.114], [6.208, 10.318, 18.114], [2.598, 5.394, 18.203], [2.514, 1.662, 19.462], [4.424, 6.678, 23.225], [2.667, 7.976, 23.595], [9.666, 2.728, 23.606], [7.919, 7.933, 21.635], [1.153, 7.977, 19.532], [8.672, 6.559, 18.178], [9.674, 5.538, 23.648], [4.422, 5.207, 21.834], [8.8, 3.82, 14.33], [9.674, 7.979, 23.585], [4.521, 7.836, 19.554], [4.42, 2.68, 21.644], [2.672, 9.344, 22.12], [1.529, 9.358, 14.867], [1.236, 3.929, 17.736], [7.102, 6.433, 15.355], [6.168, 9.15, 19.998], [7.704, 7.577, 19.493], [9.674, 0.284, 23.645], [6.174, 5.532, 23.648], [1.155, 9.539, 18.296], [7.838, 0.786, 18.888], [7.928, 2.812, 19.243], [2.669, 0.282, 23.648], [2.856, 6.704, 19.722], [7.923, 5.211, 21.832], [0.926, 7.933, 21.631], [6.17, 2.724, 23.599], [9.671, 4.095, 22.129], [6.168, 3.583, 19.969], [7.396, 3.197, 17.474], [4.458, 9.136, 17.968], [4.822, 6.86, 14.994], [7.711, 1.271, 14.363], [2.812, 9.196, 20.056], [8.83, 10.23, 12.224], [3.99, 2.174, 14.927], [10.174, 10.458, 14.163], [3.163, 4.318, 12.756], [2.506, 6.224, 14.457], [9.981, 6.691, 15.224], [1.308, 7.597, 15.971], [3.922, 3.811, 17.648], [3.255, 10.598, 14.515], [6.285, 2.743, 15.52], [8.698, 5.962, 13.45], [10.306, 1.485, 18.577], [7.815, 2.068, 12.202], [3.739, 10.484, 12.09], [5.814, 3.544, 13.116], [2.269, 2.769, 16.082]]}, "notes_on_the_results": {"known_limit": "Where our DFT code holds a lanthanide's 4f shell in the core, it uses pslibrary's PAW files with an added f projector. That projector was set by agreement with VASP, so a repeat in VASP isn't wholly independent. "}, "run_times": ["melt and quench of 2 cells with the learned potential PET-MAD, 64 runs (164 atoms): 3,172 to 6,674 s each on 4 vCPUs (AMD EPYC, Intel Xeon).", "r²SCAN relaxation in our DFT code, 128 runs (164 atoms): 151 to 1,107 s each on 16 vCPUs (AMD EPYC, Intel Xeon).", "HSE06 single point in our DFT code, 4 runs (164 atoms): 592 to 872 s each on 16 vCPUs (AMD EPYC, Intel Xeon)."]}